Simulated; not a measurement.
{"formula": "Ca3Ir", "space_group": "Cmcm", "property": "relaxed structure and formation energy", "method": {"name": "r²SCAN+rVV10", "program": "our DFT code", "known_error": "On layered crystals in our tests, it missed measured formation enthalpies by 0.08 eV per atom and volumes by 1.9% on average. Its competing phases and elements may have used any of our builds. Put on one zero, their energies agreed within 0.13 meV per atom in nine of ten, but about one magnetic run in fifty ended in another state."}, "notes": ["A learned potential took the relaxation's first steps, and DFT finished it. No distortion of lower symmetry was looked for, except any that an order of spins or orbitals brings, so the crystal may be unstable against one.", "The values with spin–orbit coupling rest on a further run, with no atom moved. All the others leave it out. In our tests on six compounds, our DFT code and VASP differed by 0.01 eV per atom on average in the coupling's effect on the formation energy.", "The hull is built from a list of measured and predicted phases of these elements, in the same method. Most of those were relaxed by a learned potential and then loosely by DFT, which in a few left the potential's cell as it was.", "In our tests the cohesive energies of 22 transition metals missed by 0.4 eV per atom on average, and a compound carries its elements' errors in proportion.", "The states at the Fermi level are averaged over about 0.1 eV.", "A label such as Ca1 counts that element's sites, in the structure's order.", "The formation energy is relative to fcc Ca and fcc Ir."], "caution": "Some of these results are doubtful; see the notes after them.", "structure": {"cell": {"a": 4.126, "b": 12.138, "c": 9.196}, "sites": [["Ca", "4c", 0, 0.0793, 0.25], ["Ca", "8f", 0, 0.3474, 0.0673], ["Ir", "4c", 0, 0.7455, 0.25]], "relaxed_in": "r²SCAN+rVV10", "before_relaxation": {"source": "a calculated one from the Alexandria database", "space_group": "Cmcm", "cell": {"a": 4.169, "b": 12.142, "c": 9.278}, "sites": [["Ca", "4c", 0, 0.0787, 0.25], ["Ca", "8f", 0, 0.3479, 0.0665], ["Ir", "4c", 0, 0.7462, 0.25]]}}, "values": {"formation_energy_eV_per_atom": -0.271, "energy_above_hull_meV_per_atom": 19, "cohesive_energy_eV_per_atom": 3.83, "band_gap_eV": 0.0, "states_at_fermi_level_per_eV_per_atom": 0.55, "unenhanced_sommerfeld_coefficient_mJ_per_K2_per_mol_of_atoms": 1.3, "density_g_per_cm3": 4.51, "volume_Å3_per_atom": 28.78, "magnetic_order": "none", "formation_energy_with_spin_orbit_eV_per_atom": -0.244, "band_gap_with_spin_orbit_eV": 0.0, "states_at_fermi_level_with_spin_orbit_per_eV_per_atom": 0.57, "dimensions_of_bonding": 2, "is_polar": false, "nearest_neighbours_Å": {"Ca–Ir": 2.88}, "neighbours": {"Ca1": "2 Ir at 2.88 Å (91° apart) and 6 Ca (2 at 3.66 and 4 at 3.68 Å)", "Ca2": "3 Ir (2 at 2.93 and 1 at 3.13 Å) and 6 Ca at 3.36 to 3.68 Å", "Ir": "8 Ca (2 at 2.88, 4 at 2.93 and 2 at 3.13 Å)"}, "lowest_mixture_of_other_formulas": [{"formula": "Ca5Ir2", "space_group": "C2/c", "share_of_atoms": 0.583, "formation_energy_eV_per_atom": -0.306, "structure_is_from": "Alexandria"}, {"formula": "Ca4Ir", "space_group": "I4_1/amd", "share_of_atoms": 0.417, "formation_energy_eV_per_atom": -0.239, "structure_is_by_analogy": true}], "energy_above_that_mixture_meV_per_atom": 7}, "notes_on_the_results": {"notes": ["The strongest bonds, judged by their lengths, form layers, and the shortest contact between those is Ca–Ca at 3.87 Å.", "The crystal lies 19 meV per atom above another structure of this formula, one from Alexandria in space group Pnma. That structure has a formation energy of −0.290 eV per atom and 28.2 Å³ per atom, and is listed with 16 atoms in its primitive cell. On its own mesh of k-points, that structure's gap is zero in r²SCAN+rVV10.", "No moments survive from a start with parallel spins.", "The Ca–Ca contact of 3.87 Å isn't counted as a bond, but is at most 5% longer than the bonds in Ca metal, so the crystal's bonding may well be three-dimensional after all."]}, "run_times": {"relaxation_and_ground_state": ["The learned potential PET-MAD, first guess at the structure, which DFT may not use (8 atoms): 14 s on 4 vCPUs (AMD EPYC).", "Our DFT code, r²SCAN+rVV10 single point, 4 runs (8 atoms): from 9 s (144 k-points, light settings) to 25 s (48 k-points, spin-polarised) on 4 vCPUs (AMD EPYC), summing to 73 s.", "Our DFT code, r²SCAN+rVV10 relaxation (8 atoms, 162 k-points, 5 steps): 11 s on 16 vCPUs (AMD EPYC).", "Our DFT code, r²SCAN+rVV10 single point with band energies (8 atoms, 240 k-points, bands at 187 k-points): 11 s on 16 vCPUs (AMD EPYC).", "Our DFT code, r²SCAN+rVV10 single point with density of states (8 atoms, 96 k-points, 768-point k-mesh for the density of states): 9 s on 16 vCPUs (AMD EPYC).", "Our DFT code, r²SCAN+rVV10+SOC single point with density of states (8 atoms, 96 k-points, 768-point k-mesh for the density of states): 29 s on 16 vCPUs (AMD EPYC).", "Together these used 22 vCPU-minutes."]}}